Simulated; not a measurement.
{"series": "Ions by the loss of Br from WOBrₙ, in the gas", "what_changes": "the number of Br ligands, n", "about": "These values are gathered from the members' own records, and the series may have further members that aren't given here. A pair of members is compared in the methods that have both. The methods disagree on it if two put it in opposite orders, each by more than any stated margin, and it's otherwise too close to tell if one is within that margin. Signs are counted likewise. A percentage is null where the mean size is within the margin. Agreement between methods doesn't show that they're right.", "quantities": [{"quantity": "the threshold at 0 K of dissociative attachment, with the electron on what is lost, in eV", "methods_and_checks": ["A threshold is the least energy that an electron has to bring for the parts at rest, with no barrier or resonance calculated, and a negative one means that the step gives out energy. Single points in PySCF, in a triple-zeta basis with diffuse functions (quadruple zeta for CCSD(T)), on ωB97X-D3(BJ) structures, with a shared spin–orbit shift and, unless the value is vertical, zero-point energy. A member may never have been made. Each ion has the lowest form that any start reached. Other isomers weren't searched for, and may lie lower. Thresholds of attachment aren't checked against measurements."], "members": [{"member": "e⁻ + WOBr → WO + Br⁻", "note": "The methods disagree on the spin of WO: the singlet is lower in r²SCAN-D4, by up to 0.03 eV. The relaxed WO is taken as the triplet in every method.", "ωB97M-V": 0.47, "PBE0-D3(BJ)": 0.83, "r²SCAN-D4": 1.03, "B2GP-PLYP-D3(BJ)": 0.64, "CCSD(T)": 0.46}, {"member": "e⁻ + WOBr2 → WOBr + Br⁻", "note": "The singlet of WOBr2 lies too close to its triplet to be sure of its spin.", "ωB97M-V": 0.76, "PBE0-D3(BJ)": 0.79, "r²SCAN-D4": 0.81, "B2GP-PLYP-D3(BJ)": 0.93, "CCSD(T)": 0.71}, {"member": "e⁻ + WOBr3 → WOBr2 + Br⁻", "note": "The singlet of WOBr2 lies too close to its triplet to be sure of its spin.", "ωB97M-V": -0.19, "PBE0-D3(BJ)": -0.05, "r²SCAN-D4": 0.03, "B2GP-PLYP-D3(BJ)": 0.14, "CCSD(T)": -0.14}, {"member": "e⁻ + WOBr4 → WOBr3 + Br⁻", "ωB97M-V": -1.37, "PBE0-D3(BJ)": -1.08, "r²SCAN-D4": -0.96, "B2GP-PLYP-D3(BJ)": -0.91, "CCSD(T)": -1.2}], "agreement": {"margin": 0.05, "all methods": {"on_each_member's_sign": {"agree": 3, "disagree": 1}, "on_each_pair's_order": {"agree": 5, "disagree": 1}}, "PBE0-D3(BJ) against ωB97M-V": {"on_each_member's_sign": {"agree": 3, "disagree": 0, "too_close_to_tell": 1}, "on_each_pair's_order": {"agree": 5, "disagree": 0, "too_close_to_tell": 1}, "mean_difference": 0.205, "mean_absolute_difference_as_percent_of_the_mean_size": 29.4, "mean_absolute_difference_in_changes_between_members_as_percent_of_their_mean_size": 16.2}, "r²SCAN-D4 against ωB97M-V": {"on_each_member's_sign": {"agree": 3, "disagree": 0, "too_close_to_tell": 1}, "on_each_pair's_order": {"agree": 5, "disagree": 1}, "mean_difference": 0.31, "mean_absolute_difference_as_percent_of_the_mean_size": 44.4, "mean_absolute_difference_in_changes_between_members_as_percent_of_their_mean_size": 24.4}, "B2GP-PLYP-D3(BJ) against ωB97M-V": {"on_each_member's_sign": {"agree": 3, "disagree": 1}, "on_each_pair's_order": {"agree": 6, "disagree": 0}, "mean_difference": 0.283, "mean_absolute_difference_as_percent_of_the_mean_size": 40.5, "mean_absolute_difference_in_changes_between_members_as_percent_of_their_mean_size": 14.6}, "CCSD(T) against ωB97M-V": {"on_each_member's_sign": {"agree": 4, "disagree": 0}, "on_each_pair's_order": {"agree": 6, "disagree": 0}, "mean_difference": 0.04, "mean_absolute_difference_as_percent_of_the_mean_size": 10.0, "mean_absolute_difference_in_changes_between_members_as_percent_of_their_mean_size": 10.2}}}, {"quantity": "the threshold at 0 K of dissociative ionisation, in eV", "methods_and_checks": ["A threshold is the least energy that an electron has to bring for the parts at rest, with no barrier or resonance calculated, and a negative one means that the step gives out energy. Single points in PySCF, in a triple-zeta basis with diffuse functions (quadruple zeta for CCSD(T)), on ωB97X-D3(BJ) structures, with a shared spin–orbit shift and, unless the value is vertical, zero-point energy. A member may never have been made. Each ion has the lowest form that any start reached. Other isomers weren't searched for, and may lie lower. The check that follows covers only the members that are marked as within it. On 16 measured thresholds of dissociative ionisation (of halomethanes, three hydrides and three carbonyls), ωB97M-V is off by a mean of 0.25 eV (2.1%), which passes the limit of 3% that was set beforehand, as do its trends."], "members": [{"member": "e⁻ + WOBr → WO⁺ + Br + 2 e⁻", "ωB97M-V": 11.78, "PBE0-D3(BJ)": 11.84, "r²SCAN-D4": 11.94, "B2GP-PLYP-D3(BJ)": 11.76, "CCSD(T)": 11.68}, {"member": "e⁻ + WOBr2 → WOBr⁺ + Br + 2 e⁻", "note": "The singlet of WOBr2 lies too close to its triplet to be sure of its spin.", "ωB97M-V": 12.41, "PBE0-D3(BJ)": 12.45, "r²SCAN-D4": 12.47, "B2GP-PLYP-D3(BJ)": 12.41, "CCSD(T)": 12.37}, {"member": "e⁻ + WOBr3 → WOBr2⁺ + Br + 2 e⁻", "ωB97M-V": 11.67, "PBE0-D3(BJ)": 11.7, "r²SCAN-D4": 11.67, "B2GP-PLYP-D3(BJ)": 11.68, "CCSD(T)": 11.6}, {"member": "e⁻ + WOBr4 → WOBr3⁺ + Br + 2 e⁻", "ωB97M-V": 9.82, "PBE0-D3(BJ)": 9.91, "r²SCAN-D4": 9.93, "B2GP-PLYP-D3(BJ)": 9.86, "CCSD(T)": 9.81}], "agreement": {"margin": 0.05, "all methods": {"on_each_member's_sign": {"agree": 4, "disagree": 0}, "on_each_pair's_order": {"agree": 6, "disagree": 0}}, "PBE0-D3(BJ) against ωB97M-V": {"on_each_member's_sign": {"agree": 4, "disagree": 0}, "on_each_pair's_order": {"agree": 6, "disagree": 0}, "mean_difference": 0.055, "mean_absolute_difference_as_percent_of_the_mean_size": 0.5, "mean_absolute_difference_in_changes_between_members_as_percent_of_their_mean_size": 2.5}, "r²SCAN-D4 against ωB97M-V": {"on_each_member's_sign": {"agree": 4, "disagree": 0}, "on_each_pair's_order": {"agree": 6, "disagree": 0}, "mean_difference": 0.0825, "mean_absolute_difference_as_percent_of_the_mean_size": 0.7, "mean_absolute_difference_in_changes_between_members_as_percent_of_their_mean_size": 6.7}, "B2GP-PLYP-D3(BJ) against ωB97M-V": {"on_each_member's_sign": {"agree": 4, "disagree": 0}, "on_each_pair's_order": {"agree": 6, "disagree": 0}, "mean_difference": 0.0075, "mean_absolute_difference_as_percent_of_the_mean_size": 0.2, "mean_absolute_difference_in_changes_between_members_as_percent_of_their_mean_size": 2.4}, "CCSD(T) against ωB97M-V": {"on_each_member's_sign": {"agree": 4, "disagree": 0}, "on_each_pair's_order": {"agree": 6, "disagree": 0}, "mean_difference": -0.055, "mean_absolute_difference_as_percent_of_the_mean_size": 0.5, "mean_absolute_difference_in_changes_between_members_as_percent_of_their_mean_size": 3.8}}}, {"quantity": "the threshold at 0 K of dissociative attachment, with the electron on what remains, in eV", "methods_and_checks": ["A threshold is the least energy that an electron has to bring for the parts at rest, with no barrier or resonance calculated, and a negative one means that the step gives out energy. Single points in PySCF, in a triple-zeta basis with diffuse functions (quadruple zeta for CCSD(T)), on ωB97X-D3(BJ) structures, with a shared spin–orbit shift and, unless the value is vertical, zero-point energy. A member may never have been made. Each ion has the lowest form that any start reached. Other isomers weren't searched for, and may lie lower. Thresholds of attachment aren't checked against measurements."], "members": [{"member": "e⁻ + WOBr → WO⁻ + Br", "ωB97M-V": 2.72, "PBE0-D3(BJ)": 3.04, "r²SCAN-D4": 3.19, "B2GP-PLYP-D3(BJ)": 3.04, "CCSD(T)": 2.79}, {"member": "e⁻ + WOBr2 → WOBr⁻ + Br", "note": "The methods disagree on the spin of WOBr⁻: the singlet is lower in r²SCAN-D4, by up to 0.06 eV. The relaxed WOBr⁻ is taken as the triplet in every method. The singlet of WOBr2 lies too close to its triplet to be sure of its spin.", "ωB97M-V": 2.0, "PBE0-D3(BJ)": 2.37, "r²SCAN-D4": 2.61, "B2GP-PLYP-D3(BJ)": 2.29, "CCSD(T)": 2.05}, {"member": "e⁻ + WOBr3 → WOBr2⁻ + Br", "ωB97M-V": 0.98, "PBE0-D3(BJ)": 1.33, "r²SCAN-D4": 1.5, "B2GP-PLYP-D3(BJ)": 1.36, "CCSD(T)": 1.03}, {"member": "e⁻ + WOBr4 → WOBr3⁻ + Br", "note": "CCSD(T) is unsure, since its triples move it by 0.62 eV for this value.", "ωB97M-V": -0.84, "PBE0-D3(BJ)": -0.31, "r²SCAN-D4": 0.06, "B2GP-PLYP-D3(BJ)": -0.04, "CCSD(T)": -0.49}], "agreement": {"margin": 0.05, "all methods": {"on_each_member's_sign": {"agree": 3, "disagree": 1}, "on_each_pair's_order": {"agree": 6, "disagree": 0}}, "PBE0-D3(BJ) against ωB97M-V": {"on_each_member's_sign": {"agree": 4, "disagree": 0}, "on_each_pair's_order": {"agree": 6, "disagree": 0}, "mean_difference": 0.393, "mean_absolute_difference_as_percent_of_the_mean_size": 24.0, "mean_absolute_difference_in_changes_between_members_as_percent_of_their_mean_size": 5.6}, "r²SCAN-D4 against ωB97M-V": {"on_each_member's_sign": {"agree": 3, "disagree": 1}, "on_each_pair's_order": {"agree": 6, "disagree": 0}, "mean_difference": 0.625, "mean_absolute_difference_as_percent_of_the_mean_size": 38.2, "mean_absolute_difference_in_changes_between_members_as_percent_of_their_mean_size": 11.8}, "B2GP-PLYP-D3(BJ) against ωB97M-V": {"on_each_member's_sign": {"agree": 3, "disagree": 0, "too_close_to_tell": 1}, "on_each_pair's_order": {"agree": 6, "disagree": 0}, "mean_difference": 0.448, "mean_absolute_difference_as_percent_of_the_mean_size": 27.4, "mean_absolute_difference_in_changes_between_members_as_percent_of_their_mean_size": 13.6}, "CCSD(T) against ωB97M-V": {"on_each_member's_sign": {"agree": 4, "disagree": 0}, "on_each_pair's_order": {"agree": 6, "disagree": 0}, "mean_difference": 0.13, "mean_absolute_difference_as_percent_of_the_mean_size": 8.0, "mean_absolute_difference_in_changes_between_members_as_percent_of_their_mean_size": 7.9}}}]}